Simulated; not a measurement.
{"formula": "Li4V5O10", "space_group": "P1", "property": "band gap", "method": {"name": "HSE06, without phonons or spin–orbit coupling", "program": "dft", "known_error": "In our tests on seven magnetic oxides of Ti or V, HSE06's gap was 0.9 to 2.2 eV wider than the measured one."}, "notes": ["Whether the gap is direct is judged in the zone of the magnetic cell, which is twice as large as the crystal's primitive cell and folds its bands.", "HSE06 can hold up moments and open a false gap in a compound that is really a metal, as many with one d electron or a mixed valence are.", "The remaining notes are on the crystal's structure and ground state.", "r²SCAN+U can choose the wrong magnetic order, or give one to a crystal that really has none."], "values": {"band_gap_eV": 2.18, "gap_type": "indirect", "least_direct_gap_eV": 2.23, "sizes_of_the_largest_moments_within_atomic_spheres_μB": {"V": 1.5}}, "structure": {"cell": {"a": 5.048, "b": 5.13, "c": 7.659, "alpha": 71.52, "beta": 72.23, "gamma": 80.99}, "sites": [["Li", "1a", 0, 0, 0], ["Li", "1a", 0.0053, 0.8392, 0.3788], ["Li", "1a", 0.004, 0.3774, 0.2066], ["Li", "1a", 0.4873, 0.1007, 0.2969], ["V", "1a", 0.0141, 0.6133, 0.778], ["V", "1a", 0.4982, 0.7006, 0.1024], ["V", "1a", 0.5157, 0.93, 0.6728], ["V", "1a", 0.5106, 0.3003, 0.8929], ["V", "1a", 0.5313, 0.5101, 0.4718], ["O", "1a", 0.2726, 0.8227, 0.5453], ["O", "1a", 0.2721, 0.6655, 0.9225], ["O", "1a", 0.2854, 0.4843, 0.3057], ["O", "1a", 0.2881, 0.0534, 0.1213], ["O", "1a", 0.2911, 0.2832, 0.7269], ["O", "1a", 0.7243, 0.1615, 0.4412], ["O", "1a", 0.73, 0.9336, 0.8546], ["O", "1a", 0.7464, 0.5717, 0.6473], ["O", "1a", 0.7449, 0.7457, 0.2405], ["O", "1a", 0.7637, 0.3881, 0.0189]], "relaxed_in": "r²SCAN+U (U = 1 eV on V)", "starting_structure": "a calculated one from the Materials Project"}, "ground_state": {"method": "r²SCAN+U", "program": "dft", "energy_above_hull_meV_per_atom": 42, "band_gap_eV": 0.92, "magnetic_order": "antiferromagnetic"}, "run_times": {"this_property": ["HSE06 single point with band energies (38 atoms, 24 k-points, bands at 8 k-points, spin-polarised): 5.0 min on 16 vCPUs (AMD EPYC)."]}}